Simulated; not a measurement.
{"formula": "C14H14N2O3", "space_group": "P-1", "property": "electric field gradients and quadrupole couplings", "method": {"name": "r²SCAN+rVV10", "program": "dft", "known_error": "In our tests on 74 crystals, 83 quadrupole couplings of various elements lay typically 10% from the measured ones, and within 25% four times in five, though small ones can be far off."}, "notes": ["The gradients are for atoms at rest. Vzz is the tensor's principal value of largest size. A coupling is the size of eQVzz/h, for the isotope's tabulated quadrupole moment Q (Stone, IAEA, INDC(NDS)-0833, 2021). A site's number counts its element's sites in the structure's order.", "Our tests had no ²H, and no ¹⁴N in a molecule. Where water or a CH₃, NH₃ or NH₄ group turns, a measured coupling is an average, and can be far smaller.", "The remaining notes are on the crystal's structure and ground state.", "In a crystal of molecules, the gap in r²SCAN+rVV10 was typically 35 to 45% narrower than by G₀W₀ in our tests."], "caution": "Some of these results are doubtful; see the notes after them.", "structure": {"cell": {"a": 6.948, "b": 7.369, "c": 12.016, "alpha": 85.42, "beta": 82.29, "gamma": 68.67}, "sites": [["C", "2i", 0.139, 0.1561, 0.0147], ["C", "2i", 0.199, 0.988, 0.1965], ["C", "2i", 0.2185, 0.3222, 0.1597], ["C", "2i", 0.2248, 0.5369, 0.4472], ["C", "2i", 0.2343, 0.9891, 0.3135], ["C", "2i", 0.2352, 0.8377, 0.3855], ["C", "2i", 0.2519, 0.6347, 0.5434], ["C", "2i", 0.2597, 0.8167, 0.5056], ["C", "2i", 0.2675, 0.5713, 0.6543], ["C", "2i", 0.2743, 0.2347, 0.9303], ["C", "2i", 0.2852, 0.9406, 0.5788], ["C", "2i", 0.2912, 0.6955, 0.7286], ["C", "2i", 0.3008, 0.8767, 0.6907], ["C", "2i", 0.3558, 0.3882, 0.069], ["H", "2i", -0.0238, 0.2525, 0.0149], ["H", "2i", 0.0632, 0.4363, 0.1693], ["H", "2i", 0.1535, 0.0114, 0.9921], ["H", "2i", 0.1912, 0.6551, 0.2774], ["H", "2i", 0.2111, 0.2623, 0.8496], ["H", "2i", 0.249, 0.1138, 0.3479], ["H", "2i", 0.2623, 0.429, 0.6815], ["H", "2i", 0.2834, 0.3011, 0.2393], ["H", "2i", 0.2902, 0.0826, 0.5505], ["H", "2i", 0.3017, 0.6497, 0.8163], ["H", "2i", 0.3196, 0.9705, 0.7503], ["H", "2i", 0.3599, 0.5281, 0.0895], ["H", "2i", 0.4341, 0.1285, 0.9194], ["H", "2i", 0.5151, 0.2795, 0.0618], ["O", "2i", 0.1697, 0.8481, 0.1586], ["O", "2i", 0.2174, 0.3746, 0.4432], ["O", "2i", 0.278, 0.4144, 0.9631], ["N", "2i", 0.2008, 0.1435, 0.1271], ["N", "2i", 0.2114, 0.6694, 0.3579]], "relaxed_in": "r²SCAN+rVV10", "starting_structure": "a measured one from the Crystallography Open Database"}, "values": {"sites": {"C1": {"Vzz_1e21_V_per_m2": 3.02, "asymmetry": 0.33}, "C2": {"Vzz_1e21_V_per_m2": 2.96, "asymmetry": 0.61}, "C3": {"Vzz_1e21_V_per_m2": 2.93, "asymmetry": 0.3}, "C4": {"Vzz_1e21_V_per_m2": 3.27, "asymmetry": 0.71}, "C5": {"Vzz_1e21_V_per_m2": 1.31, "asymmetry": 0.97}, "C6": {"Vzz_1e21_V_per_m2": -3.04, "asymmetry": 0.64}, "C7": {"Vzz_1e21_V_per_m2": 2.37, "asymmetry": 0.5}, "C8": {"Vzz_1e21_V_per_m2": 2.51, "asymmetry": 0.58}, "C9": {"Vzz_1e21_V_per_m2": 3.04, "asymmetry": 0.13}, "C10": {"Vzz_1e21_V_per_m2": 3.58, "asymmetry": 0.2}, "C11": {"Vzz_1e21_V_per_m2": 3.19, "asymmetry": 0.15}, "C12": {"Vzz_1e21_V_per_m2": 3.11, "asymmetry": 0.05}, "C13": {"Vzz_1e21_V_per_m2": 3.01, "asymmetry": 0.12}, "C14": {"Vzz_1e21_V_per_m2": 3.65, "asymmetry": 0.36}, "H1": {"Vzz_1e21_V_per_m2": 2.63, "asymmetry": 0.06, "isotope": "2H", "quadrupole_coupling_size_MHz": 0.182, "highest_NQR_line_MHz": 0.139}, "H2": {"Vzz_1e21_V_per_m2": 2.65, "asymmetry": 0.07, "isotope": "2H", "quadrupole_coupling_size_MHz": 0.183, "highest_NQR_line_MHz": 0.14}, "H3": {"Vzz_1e21_V_per_m2": 2.77, "asymmetry": 0.02, "isotope": "2H", "quadrupole_coupling_size_MHz": 0.191, "highest_NQR_line_MHz": 0.144}, "H4": {"Vzz_1e21_V_per_m2": 3.39, "asymmetry": 0.11, "isotope": "2H", "quadrupole_coupling_size_MHz": 0.234, "highest_NQR_line_MHz": 0.182}, "H5": {"Vzz_1e21_V_per_m2": 2.74, "asymmetry": 0.07, "isotope": "2H", "quadrupole_coupling_size_MHz": 0.189, "highest_NQR_line_MHz": 0.146}, "H6": {"Vzz_1e21_V_per_m2": 2.79, "asymmetry": 0.13, "isotope": "2H", "quadrupole_coupling_size_MHz": 0.193, "highest_NQR_line_MHz": 0.151}, "H7": {"Vzz_1e21_V_per_m2": 2.9, "asymmetry": 0.05, "isotope": "2H", "quadrupole_coupling_size_MHz": 0.2, "highest_NQR_line_MHz": 0.153}, "H8": {"Vzz_1e21_V_per_m2": 2.69, "asymmetry": 0.09, "isotope": "2H", "quadrupole_coupling_size_MHz": 0.186, "highest_NQR_line_MHz": 0.143}, "H9": {"Vzz_1e21_V_per_m2": 2.72, "asymmetry": 0.06, "isotope": "2H", "quadrupole_coupling_size_MHz": 0.188, "highest_NQR_line_MHz": 0.144}, "H10": {"Vzz_1e21_V_per_m2": 2.8, "asymmetry": 0.06, "isotope": "2H", "quadrupole_coupling_size_MHz": 0.193, "highest_NQR_line_MHz": 0.148}, "H11": {"Vzz_1e21_V_per_m2": 2.9, "asymmetry": 0.06, "isotope": "2H", "quadrupole_coupling_size_MHz": 0.201, "highest_NQR_line_MHz": 0.154}, "H12": {"Vzz_1e21_V_per_m2": 2.63, "asymmetry": 0.08, "isotope": "2H", "quadrupole_coupling_size_MHz": 0.181, "highest_NQR_line_MHz": 0.14}, "H13": {"Vzz_1e21_V_per_m2": 2.59, "asymmetry": 0.06, "isotope": "2H", "quadrupole_coupling_size_MHz": 0.179, "highest_NQR_line_MHz": 0.137}, "H14": {"Vzz_1e21_V_per_m2": 2.58, "asymmetry": 0.07, "isotope": "2H", "quadrupole_coupling_size_MHz": 0.178, "highest_NQR_line_MHz": 0.137}, "O1": {"Vzz_1e21_V_per_m2": -14.0, "asymmetry": 0.53, "isotope": "17O", "quadrupole_coupling_size_MHz": 8.68, "highest_NQR_line_MHz": 2.48}, "O2": {"Vzz_1e21_V_per_m2": -14.6, "asymmetry": 0.15, "isotope": "17O", "quadrupole_coupling_size_MHz": 9.06, "highest_NQR_line_MHz": 2.71}, "O3": {"Vzz_1e21_V_per_m2": -18.9, "asymmetry": 0.85, "isotope": "17O", "quadrupole_coupling_size_MHz": 11.7, "highest_NQR_line_MHz": 3.17}, "N1": {"Vzz_1e21_V_per_m2": -8.67, "asymmetry": 0.04, "Vzz_axis": "at 86° to its shortest bond (to C)", "isotope": "14N", "quadrupole_coupling_size_MHz": 4.28, "highest_NQR_line_MHz": 3.26}, "N2": {"Vzz_1e21_V_per_m2": -6.29, "asymmetry": 0.29, "Vzz_axis": "at 89° to the line to its nearest atom, an H", "isotope": "14N", "quadrupole_coupling_size_MHz": 3.11, "highest_NQR_line_MHz": 2.55}}}, "ground_state": {"method": "r²SCAN+rVV10", "program": "dft", "energy_above_hull_meV_per_atom": 192, "magnetic_order": "none"}, "notes_on_the_results": {"notes": ["By Löwdin's projections, N1's p orbital along the axis of Vzz holds 1.59 electrons, and the two across it 1.17 each on average; N2's p orbital along the axis of Vzz holds 1.57 electrons, and the two across it 1.24 each on average. These counts move charge from anions to cations, so they compare only between sites with like neighbours, and to about 0.03 electron. In our tests such counts followed large changes of a gradient, but not always those of about 10%.", "Where the asymmetry is near 1, Vzz's sign and axis say little.", "The remaining notes are on the crystal's structure and ground state.", "Its volume ends 9% smaller than in the measured structure from which it began. The calculation leaves out thermal and zero-point expansion."]}, "run_times": {"this_property": ["r²SCAN+rVV10 single point with electric field gradients (66 atoms, 80 k-points): 28 s on 16 vCPUs (AMD EPYC).", "r²SCAN+rVV10 single point (66 atoms, 80 k-points): 37 s on 16 vCPUs (AMD EPYC).", "Together these used 17 vCPU-minutes."]}}